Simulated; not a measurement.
{"material": "amorphous Sc₀.₉Ba₀.₁O₁.₄₅ on GaN", "family": "amorphous insulators on GaN and silicon carbide", "design": {"channel": "GaN", "host": "Sc", "guest": "Ba", "share": 0.1, "nitrogen": 0}, "what": "one periodic stack of amorphous Sc₀.₉Ba₀.₁O₁.₄₅ and GaN(0001), with two interfaces", "formula": "Ba5Ga120Sc40H18N120O74", "method": "Quenched from the melt with the learned potential PET-MAD, and partly relaxed in r²SCAN with the channel's inner planes held. The barriers use this stack's line-up, HSE06 edges for the channel, and dielectric-dependent PBE0 edges for the vibrating glass. The channel is two mirrored halves, whose backs are capped with hydrogen and face each other across a gap.", "check_against_measurements": {"summary": "Barriers for holes were compared with 18 photoemission values from three groups, mostly of simple oxides on GaN. A change of insulator within one group's values was 0.63 eV off, against 1.03 eV for predicting no change, but among the metal oxides alone it was hardly better than predicting no change. Barriers for electrons failed the same check (1.6 eV off, no better than no change), and oxynitrides, the interface's own dipole and the other properties are unchecked.", "properties": {"barrier for holes": {"bar": "missed, with an error in a change of 0.63 eV, where 0.5 was allowed and predicting no change gives 1.03", "least_change_taken_as_resolved": "0.65 eV"}}, "failed": {"barrier for electrons": "an error in a change of 1.63 eV, against a bar of 0.50 and 1.60 for predicting no change"}}, "known_limit": "Against 12 measured cases on GaN and SiC, ten of this method's conduction edges were within about 0.8 eV, as often high as low. MgO's was about 3 eV too low, and that of an oxide of Al and Ti 1.5 eV too high. So a change in the barrier for electrons between insulators was no better than predicting none.", "caveats": ["By our own rule, a cell is partly crystallised if its cations' strongest Bragg peak is over half a perfect crystal's. Glassy ones have 0.15 to 0.4 of it, and some lie between.", "The hybrid's gaps of these glasses can miss those of real films by about 2 eV either way. Silica's is 9.9 eV against a measured 8.9 (Afanas'ev and Stesmans, 2000), and MgO's barriers on GaN are 2.3 eV for holes and 0.1 for electrons, against a measured 1.2 and 2.8 (Supardan and colleagues, 2019)."], "quench_ps": 13.8, "partly_crystallised": false, "strongest_bragg_peak_of_the_cations": 0.345, "barriers_ev": {"electrons": 2.625, "holes": 0.101}, "r2scan_gap_at_one_k_point_ev": 1.527, "largest_force_left_ev_angstrom": 0.151, "structure_from_learned_potential": {"lattice_angstrom": [[9.567, 5.524, 0.0], [-9.567, 5.524, 0.0], [0.0, 0.0, 47.033]], "sites_fractional": [["Ga", 0.0036, 0.4989, 0.597], ["Ga", 0.1709, 0.8328, 0.5973], ["Ga", 0.0012, 0.9978, 0.5962], ["Ga", 0.168, 0.3317, 0.5959], ["Ga", 0.3346, 0.6654, 0.5967], ["Ga", 0.335, 0.1659, 0.5959], ["Ga", 0.5024, 0.4982, 0.5959], ["Ga", 0.6698, 0.8317, 0.5954], ["Ga", 0.5013, 0.999, 0.5952], ["Ga", 0.6688, 0.3329, 0.5959], ["Ga", 0.8372, 0.6652, 0.5955], ["Ga", 0.836, 0.1654, 0.5957], ["N", 0.1694, 0.6659, 0.5829], ["N", 0.3346, 0.9992, 0.5828], ["N", 0.1676, 0.165, 0.5829], ["N", 0.3351, 0.4991, 0.5831], ["N", 0.5016, 0.8316, 0.5829], ["N", 0.5016, 0.3325, 0.5822], ["N", 0.6695, 0.6647, 0.5827], ["N", 0.8349, 0.9981, 0.5821], ["N", 0.669, 0.166, 0.5827], ["N", 0.837, 0.4985, 0.583], ["N", 0.004, 0.8325, 0.5831], ["N", 0.002, 0.3326, 0.5829], ["Ga", 0.167, 0.6667, 0.5415], ["Ga", 0.3329, 0.9997, 0.5413], ["Ga", 0.1668, 0.1664, 0.5413], ["Ga", 0.3336, 0.5002, 0.5413], ["Ga", 0.4999, 0.8328, 0.5412], ["Ga", 0.5002, 0.3332, 0.5411], ["Ga", 0.6671, 0.6664, 0.5411], ["Ga", 0.8337, 0.9999, 0.541], ["Ga", 0.667, 0.1667, 0.5412], ["Ga", 0.8341, 0.4996, 0.5413], ["Ga", 0.0008, 0.8334, 0.5414], ["Ga", 0.0004, 0.3336, 0.5413], ["N", 0.0, 0.5, 0.5277], ["N", 0.1667, 0.8333, 0.5277], ["N", 0.0, 0.0, 0.5277], ["N", 0.1667, 0.3333, 0.5277], ["N", 0.3333, 0.6667, 0.5277], ["N", 0.3333, 0.1667, 0.5277], ["N", 0.5, 0.5, 0.5277], ["N", 0.6667, 0.8333, 0.5277], ["N", 0.5, 0.0, 0.5277], ["N", 0.6667, 0.3333, 0.5277], ["N", 0.8333, 0.6667, 0.5277], ["N", 0.8333, 0.1667, 0.5277], ["Ga", 0.0, 0.5, 0.4861], ["Ga", 0.1667, 0.8333, 0.4861], ["Ga", 0.0, 0.0, 0.4861], ["Ga", 0.1667, 0.3333, 0.4861], ["Ga", 0.3333, 0.6667, 0.4861], ["Ga", 0.3333, 0.1667, 0.4861], ["Ga", 0.5, 0.5, 0.4861], ["Ga", 0.6667, 0.8333, 0.4861], ["Ga", 0.5, 0.0, 0.4861], ["Ga", 0.6667, 0.3333, 0.4861], ["Ga", 0.8333, 0.6667, 0.4861], ["Ga", 0.8333, 0.1667, 0.4861], ["N", 0.1667, 0.6667, 0.4725], ["N", 0.3333, 1.0, 0.4725], ["N", 0.1667, 0.1667, 0.4725], ["N", 0.3333, 0.5, 0.4725], ["N", 0.5, 0.8333, 0.4725], ["N", 0.5, 0.3333, 0.4725], ["N", 0.6667, 0.6667, 0.4725], ["N", 0.8333, 1.0, 0.4725], ["N", 0.6667, 0.1667, 0.4725], ["N", 0.8333, 0.5, 0.4725], ["N", 0.0, 0.8333, 0.4725], ["N", 1.0, 0.3333, 0.4725], ["Ga", 0.1667, 0.6667, 0.4309], ["Ga", 0.3333, 1.0, 0.4309], ["Ga", 0.1667, 0.1667, 0.4309], ["Ga", 0.3333, 0.5, 0.4309], ["Ga", 0.5, 0.8333, 0.4309], ["Ga", 0.5, 0.3333, 0.4309], ["Ga", 0.6667, 0.6667, 0.4309], ["Ga", 0.8333, 1.0, 0.4309], ["Ga", 0.6667, 0.1667, 0.4309], ["Ga", 0.8333, 0.5, 0.4309], ["Ga", 0.0, 0.8333, 0.4309], ["Ga", 1.0, 0.3333, 0.4309], ["N", 0.0, 0.5, 0.4173], ["N", 0.1667, 0.8333, 0.4173], ["N", 0.0, 0.0, 0.4173], ["N", 0.1667, 0.3333, 0.4173], ["N", 0.3333, 0.6667, 0.4173], ["N", 0.3333, 0.1667, 0.4173], ["N", 0.5, 0.5, 0.4173], ["N", 0.6667, 0.8333, 0.4173], ["N", 0.5, 0.0, 0.4173], ["N", 0.6667, 0.3333, 0.4173], ["N", 0.8333, 0.6667, 0.4173], ["N", 0.8333, 0.1667, 0.4173], ["Ga", 0.0, 0.5, 0.3757], ["Ga", 0.1667, 0.8333, 0.3757], ["Ga", 0.0, 0.0, 0.3757], ["Ga", 0.1667, 0.3333, 0.3757], ["Ga", 0.3333, 0.6667, 0.3757], ["Ga", 0.3333, 0.1667, 0.3757], ["Ga", 0.5, 0.5, 0.3757], ["Ga", 0.6667, 0.8333, 0.3757], ["Ga", 0.5, 0.0, 0.3757], ["Ga", 0.6667, 0.3333, 0.3757], ["Ga", 0.8333, 0.6667, 0.3757], ["Ga", 0.8333, 0.1667, 0.3757], ["N", 0.1667, 0.6667, 0.3621], ["N", 0.3333, 1.0, 0.3621], ["N", 0.1667, 0.1667, 0.3621], ["N", 0.3333, 0.5, 0.3621], ["N", 0.5, 0.8333, 0.3621], ["N", 0.5, 0.3333, 0.3621], ["N", 0.6667, 0.6667, 0.3621], ["N", 0.8333, 1.0, 0.3621], ["N", 0.6667, 0.1667, 0.3621], ["N", 0.8333, 0.5, 0.3621], ["N", 0.0, 0.8333, 0.3621], ["N", 1.0, 0.3333, 0.3621], ["H", 0.3333, 1.0, 0.3404], ["H", 0.1667, 0.1667, 0.3404], ["H", 0.3333, 0.5, 0.3404], ["H", 0.5, 0.8333, 0.3404], ["H", 0.6667, 0.6667, 0.3404], ["H", 0.6667, 0.1667, 0.3404], ["H", 0.8333, 0.5, 0.3404], ["H", 0.0, 0.8333, 0.3404], ["H", 1.0, 0.3333, 0.3404], ["Ga", 0.9977, 0.4969, 0.0069], ["Ga", 0.1677, 0.8347, 0.9972], ["Ga", 0.0019, 0.9975, 0.9983], ["Ga", 0.171, 0.3374, 0.9992], ["Ga", 0.3344, 0.6634, 0.0072], ["Ga", 0.334, 0.1656, 0.9998], ["Ga", 0.505, 0.4959, 0.9953], ["Ga", 0.669, 0.8315, 0.0065], ["Ga", 0.5001, 0.0011, 0.9995], ["Ga", 0.6661, 0.3298, 0.9988], ["Ga", 0.8408, 0.6709, 0.0007], ["Ga", 0.8309, 0.1605, 0.9992], ["N", 0.1672, 0.6651, 0.0134], ["N", 0.3326, 0.997, 0.0135], ["N", 0.1648, 0.1672, 0.0132], ["N", 0.3417, 0.5007, 0.0133], ["N", 0.5008, 0.8322, 0.0138], ["N", 0.5024, 0.3335, 0.0131], ["N", 0.6675, 0.6637, 0.0131], ["N", 0.8358, 0.9976, 0.0141], ["N", 0.6679, 0.1654, 0.0138], ["N", 0.832, 0.4982, 0.0142], ["N", 0.006, 0.8364, 0.0141], ["N", 0.9992, 0.33, 0.0131], ["Ga", 0.1664, 0.6686, 0.0565], ["Ga", 0.3329, 0.0002, 0.0547], ["Ga", 0.1665, 0.166, 0.0546], ["Ga", 0.3351, 0.4977, 0.0555], ["Ga", 0.5009, 0.8355, 0.0568], ["Ga", 0.5002, 0.3331, 0.0545], ["Ga", 0.6661, 0.6639, 0.0554], ["Ga", 0.8359, 0.0012, 0.0559], ["Ga", 0.6669, 0.1671, 0.0549], ["Ga", 0.8309, 0.499, 0.056], ["Ga", 0.0015, 0.8348, 0.055], ["Ga", 1.0, 0.3309, 0.0556], ["N", 0.0, 0.5, 0.0688], ["N", 0.1667, 0.8333, 0.0688], ["N", 0.0, 0.0, 0.0688], ["N", 0.1667, 0.3333, 0.0688], ["N", 0.3333, 0.6667, 0.0688], ["N", 0.3333, 0.1667, 0.0688], ["N", 0.5, 0.5, 0.0688], ["N", 0.6667, 0.8333, 0.0688], ["N", 0.5, 0.0, 0.0688], ["N", 0.6667, 0.3333, 0.0688], ["N", 0.8333, 0.6667, 0.0688], ["N", 0.8333, 0.1667, 0.0688], ["Ga", 0.0, 0.5, 0.1104], ["Ga", 0.1667, 0.8333, 0.1104], ["Ga", 0.0, 0.0, 0.1104], ["Ga", 0.1667, 0.3333, 0.1104], ["Ga", 0.3333, 0.6667, 0.1104], ["Ga", 0.3333, 0.1667, 0.1104], ["Ga", 0.5, 0.5, 0.1104], ["Ga", 0.6667, 0.8333, 0.1104], ["Ga", 0.5, 0.0, 0.1104], ["Ga", 0.6667, 0.3333, 0.1104], ["Ga", 0.8333, 0.6667, 0.1104], ["Ga", 0.8333, 0.1667, 0.1104], ["N", 0.1667, 0.6667, 0.1241], ["N", 0.3333, 1.0, 0.1241], ["N", 0.1667, 0.1667, 0.1241], ["N", 0.3333, 0.5, 0.1241], ["N", 0.5, 0.8333, 0.1241], ["N", 0.5, 0.3333, 0.1241], ["N", 0.6667, 0.6667, 0.1241], ["N", 0.8333, 1.0, 0.1241], ["N", 0.6667, 0.1667, 0.1241], ["N", 0.8333, 0.5, 0.1241], ["N", 0.0, 0.8333, 0.1241], ["N", 1.0, 0.3333, 0.1241], ["Ga", 0.1667, 0.6667, 0.1657], ["Ga", 0.3333, 1.0, 0.1657], ["Ga", 0.1667, 0.1667, 0.1657], ["Ga", 0.3333, 0.5, 0.1657], ["Ga", 0.5, 0.8333, 0.1657], ["Ga", 0.5, 0.3333, 0.1657], ["Ga", 0.6667, 0.6667, 0.1657], ["Ga", 0.8333, 1.0, 0.1657], ["Ga", 0.6667, 0.1667, 0.1657], ["Ga", 0.8333, 0.5, 0.1657], ["Ga", 0.0, 0.8333, 0.1657], ["Ga", 1.0, 0.3333, 0.1657], ["N", 0.0, 0.5, 0.1793], ["N", 0.1667, 0.8333, 0.1793], ["N", 0.0, 0.0, 0.1793], ["N", 0.1667, 0.3333, 0.1793], ["N", 0.3333, 0.6667, 0.1793], ["N", 0.3333, 0.1667, 0.1793], ["N", 0.5, 0.5, 0.1793], ["N", 0.6667, 0.8333, 0.1793], ["N", 0.5, 0.0, 0.1793], ["N", 0.6667, 0.3333, 0.1793], ["N", 0.8333, 0.6667, 0.1793], ["N", 0.8333, 0.1667, 0.1793], ["Ga", 0.0, 0.5, 0.2209], ["Ga", 0.1667, 0.8333, 0.2209], ["Ga", 0.0, 0.0, 0.2209], ["Ga", 0.1667, 0.3333, 0.2209], ["Ga", 0.3333, 0.6667, 0.2209], ["Ga", 0.3333, 0.1667, 0.2209], ["Ga", 0.5, 0.5, 0.2209], ["Ga", 0.6667, 0.8333, 0.2209], ["Ga", 0.5, 0.0, 0.2209], ["Ga", 0.6667, 0.3333, 0.2209], ["Ga", 0.8333, 0.6667, 0.2209], ["Ga", 0.8333, 0.1667, 0.2209], ["N", 0.1667, 0.6667, 0.2345], ["N", 0.3333, 1.0, 0.2345], ["N", 0.1667, 0.1667, 0.2345], ["N", 0.3333, 0.5, 0.2345], ["N", 0.5, 0.8333, 0.2345], ["N", 0.5, 0.3333, 0.2345], ["N", 0.6667, 0.6667, 0.2345], ["N", 0.8333, 1.0, 0.2345], ["N", 0.6667, 0.1667, 0.2345], ["N", 0.8333, 0.5, 0.2345], ["N", 0.0, 0.8333, 0.2345], ["N", 1.0, 0.3333, 0.2345], ["H", 0.3333, 1.0, 0.2562], ["H", 0.1667, 0.1667, 0.2562], ["H", 0.3333, 0.5, 0.2562], ["H", 0.5, 0.8333, 0.2562], ["H", 0.6667, 0.6667, 0.2562], ["H", 0.6667, 0.1667, 0.2562], ["H", 0.8333, 0.5, 0.2562], ["H", 0.0, 0.8333, 0.2562], ["H", 1.0, 0.3333, 0.2562], ["O", 0.6752, 0.839, 0.9164], ["O", 0.5599, 0.5937, 0.8729], ["O", 0.5171, 0.8393, 0.6801], ["Sc", 0.2276, 0.397, 0.7724], ["Ba", 0.8891, 0.2857, 0.7776], ["Sc", 0.1323, 0.065, 0.8857], ["O", 0.3308, 0.3572, 0.737], ["O", 0.1503, 0.4638, 0.7362], ["Sc", 0.8458, 0.8298, 0.6593], ["O", 0.0232, 0.5094, 0.6362], ["O", 0.6161, 0.3895, 0.907], ["O", 0.1194, 0.4369, 0.8747], ["Sc", 0.1946, 0.1443, 0.8223], ["Sc", 0.2328, 0.9207, 0.7683], ["O", 0.5402, 0.0218, 0.8566], ["O", 0.4418, 0.0719, 0.7529], ["O", 0.5014, 0.0002, 0.6351], ["Sc", 0.0132, 0.9986, 0.7664], ["Sc", 0.6028, 0.6794, 0.7702], ["O", 0.2903, 0.2373, 0.908], ["O", 0.2772, 0.3413, 0.8081], ["O", 0.0313, 0.1784, 0.9127], ["O", 0.6784, 0.8783, 0.858], ["O", 0.1815, 0.8214, 0.6364], ["Sc", 0.3358, 0.326, 0.6585], ["O", 0.4926, 0.0964, 0.9146], ["O", 0.1844, 0.94, 0.91], ["Ba", 0.6462, 0.4262, 0.8561], ["Ba", 0.4854, 0.303, 0.7803], ["Sc", 0.8386, 0.3331, 0.6921], ["O", 0.8425, 0.6641, 0.6355], ["O", 0.3384, 0.4907, 0.6827], ["O", 0.166, 0.1719, 0.6847], ["Sc", 0.712, 0.524, 0.9381], ["O", 0.1665, 0.8151, 0.9593], ["O", 0.8105, 0.1246, 0.9616], ["Sc", 0.5809, 0.9263, 0.8911], ["Sc", 0.1693, 0.4981, 0.6607], ["Sc", 0.6724, 0.0017, 0.6566], ["O", 0.7522, 0.2928, 0.7295], ["O", 0.6793, 0.3293, 0.9595], ["O", 0.9993, 0.9964, 0.9588], ["Sc", 0.0022, 0.8212, 0.9318], ["Sc", 0.1447, 0.2967, 0.7171], ["Ba", 0.3562, 0.5485, 0.9078], ["O", 0.4078, 0.1933, 0.8321], ["O", 0.046, 0.1925, 0.7529], ["O", 0.6319, 0.5305, 0.746], ["O", 0.8652, 0.6748, 0.9632], ["Sc", 0.6963, 0.0399, 0.8322], ["O", 0.5031, 0.4994, 0.6357], ["O", 0.3247, 0.1686, 0.9616], ["O", 0.8398, 0.1513, 0.6348], ["Sc", 0.9729, 0.2428, 0.8771], ["Sc", 0.502, 0.1695, 0.6572], ["O", 0.7997, 0.8462, 0.7485], ["O", 0.8666, 0.2135, 0.8403], ["Sc", 0.1978, 0.4278, 0.8374], ["O", 0.6038, 0.5826, 0.8045], ["O", 0.9986, 0.8201, 0.682], ["O", 0.3823, 0.5919, 0.7701], ["O", 0.347, 0.1774, 0.6353], ["Sc", 0.573, 0.6897, 0.8356], ["Sc", 0.3197, 0.6477, 0.7311], ["O", 0.8457, 0.5119, 0.683], ["Sc", 0.5684, 0.1132, 0.7204], ["Sc", 0.9762, 0.8367, 0.823], ["Sc", 0.9975, 0.1553, 0.658], ["Sc", 0.6797, 0.4967, 0.6592], ["O", 0.5346, 0.4998, 0.9573], ["O", 0.3626, 0.623, 0.8362], ["O", 0.9419, 0.9268, 0.9012], ["O", 0.367, 0.0117, 0.6864], ["O", 0.3903, 0.8, 0.9075], ["Sc", 0.5026, 0.4918, 0.7152], ["Sc", 0.0159, 0.6672, 0.6593], ["Sc", 0.507, 0.6669, 0.66], ["O", 0.5068, 0.3446, 0.6826], ["O", 0.6565, 0.3342, 0.6349], ["O", 0.5027, 0.9912, 0.9615], ["Sc", 0.3408, 0.8364, 0.662], ["O", 0.9739, 0.0032, 0.8076], ["O", 0.3397, 0.8918, 0.8053], ["O", 0.1191, 0.2044, 0.856], ["O", 0.5208, 0.6848, 0.7255], ["O", 0.1212, 0.9423, 0.7336], ["O", 0.6541, 0.1214, 0.7969], ["O", 0.5614, 0.8221, 0.7977], ["O", 0.6294, 0.9886, 0.737], ["Sc", 0.1736, 0.9929, 0.6948], ["O", 0.1403, 0.4849, 0.8004], ["O", 0.8249, 0.9851, 0.6821], ["O", 0.3072, 0.7798, 0.7562], ["O", 0.3406, 0.6632, 0.6368], ["O", 0.1549, 0.9652, 0.8473], ["Sc", 0.6656, 0.1542, 0.9393], ["O", 0.8414, 0.6618, 0.9093], ["Sc", 0.7588, 0.7602, 0.8856], ["Sc", 0.3331, 0.9117, 0.9303], ["Sc", 0.5216, 0.9611, 0.7754], ["Sc", 0.1667, 0.197, 0.9431], ["O", 0.9881, 0.994, 0.6353], ["Sc", 0.3212, 0.6887, 0.7994], ["Sc", 0.6908, 0.8711, 0.7171], ["O", 0.2201, 0.0847, 0.7826], ["O", 0.1685, 0.328, 0.6361], ["O", 0.1911, 0.3656, 0.9615], ["O", 0.6697, 0.8267, 0.6351], ["O", 0.7578, 0.1127, 0.9055], ["O", 0.6704, 0.6604, 0.6816], ["Ba", 0.8957, 0.6687, 0.7345], ["Sc", 0.3667, 0.0064, 0.8409], ["O", 0.0259, 0.7993, 0.7832], ["Sc", 0.8498, 0.0161, 0.9283], ["Sc", 0.4531, 0.2451, 0.9265], ["O", 0.1833, 0.6666, 0.6833], ["O", 0.8169, 0.719, 0.8464], ["O", 0.6623, 0.1587, 0.6798], ["O", 0.0166, 0.3198, 0.6848]]}, "structure_after_r2scan": {"lattice_angstrom": [[9.567, 5.524, 0.0], [-9.567, 5.524, 0.0], [0.0, 0.0, 47.033]], "sites_fractional": [["Ga", 0.0012, 0.5, 0.5973], ["Ga", 0.1681, 0.833, 0.5977], ["Ga", 0.9982, 0.9984, 0.5966], ["Ga", 0.1652, 0.3323, 0.5962], ["Ga", 0.3319, 0.6662, 0.597], ["Ga", 0.3325, 0.1668, 0.5962], ["Ga", 0.4997, 0.4988, 0.5963], ["Ga", 0.6671, 0.8326, 0.5958], ["Ga", 0.4984, 0.9999, 0.5956], ["Ga", 0.666, 0.3337, 0.5964], ["Ga", 0.8343, 0.666, 0.5961], ["Ga", 0.8331, 0.1657, 0.5959], ["N", 0.1672, 0.6666, 0.5829], ["N", 0.332, 1.0, 0.5829], ["N", 0.1651, 0.1657, 0.5831], ["N", 0.3327, 0.4997, 0.5832], ["N", 0.4992, 0.8326, 0.5831], ["N", 0.4993, 0.3334, 0.5823], ["N", 0.667, 0.6654, 0.5829], ["N", 0.8324, 0.9986, 0.5821], ["N", 0.6663, 0.1669, 0.5829], ["N", 0.8345, 0.4993, 0.5832], ["N", 0.0015, 0.833, 0.5834], ["N", 0.9997, 0.3334, 0.583], ["Ga", 0.1668, 0.6668, 0.5417], ["Ga", 0.3327, 0.9998, 0.5415], ["Ga", 0.1664, 0.1665, 0.5415], ["Ga", 0.3333, 0.5001, 0.5416], ["Ga", 0.4997, 0.833, 0.5415], ["Ga", 0.4999, 0.3335, 0.5413], ["Ga", 0.6668, 0.6664, 0.5414], ["Ga", 0.8334, 0.9998, 0.5412], ["Ga", 0.6667, 0.1669, 0.5415], ["Ga", 0.8338, 0.4999, 0.5417], ["Ga", 0.0006, 0.8335, 0.5418], ["Ga", 0.0001, 0.3337, 0.5415], ["N", 0.0, 0.5, 0.5277], ["N", 0.1667, 0.8333, 0.5277], ["N", 0.0, 0.0, 0.5277], ["N", 0.1667, 0.3333, 0.5277], ["N", 0.3333, 0.6667, 0.5277], ["N", 0.3333, 0.1667, 0.5277], ["N", 0.5, 0.5, 0.5277], ["N", 0.6667, 0.8333, 0.5277], ["N", 0.5, 0.0, 0.5277], ["N", 0.6667, 0.3333, 0.5277], ["N", 0.8333, 0.6667, 0.5277], ["N", 0.8333, 0.1667, 0.5277], ["Ga", 0.0, 0.5, 0.4861], ["Ga", 0.1667, 0.8333, 0.4861], ["Ga", 0.0, 0.0, 0.4861], ["Ga", 0.1667, 0.3333, 0.4861], ["Ga", 0.3333, 0.6667, 0.4861], ["Ga", 0.3333, 0.1667, 0.4861], ["Ga", 0.5, 0.5, 0.4861], ["Ga", 0.6667, 0.8333, 0.4861], ["Ga", 0.5, 0.0, 0.4861], ["Ga", 0.6667, 0.3333, 0.4861], ["Ga", 0.8333, 0.6667, 0.4861], ["Ga", 0.8333, 0.1667, 0.4861], ["N", 0.1667, 0.6667, 0.4725], ["N", 0.3333, 1.0, 0.4725], ["N", 0.1667, 0.1667, 0.4725], ["N", 0.3333, 0.5, 0.4725], ["N", 0.5, 0.8333, 0.4725], ["N", 0.5, 0.3333, 0.4725], ["N", 0.6667, 0.6667, 0.4725], ["N", 0.8333, 1.0, 0.4725], ["N", 0.6667, 0.1667, 0.4725], ["N", 0.8333, 0.5, 0.4725], ["N", 0.0, 0.8333, 0.4725], ["N", 1.0, 0.3333, 0.4725], ["Ga", 0.1667, 0.6667, 0.4309], ["Ga", 0.3333, 1.0, 0.4309], ["Ga", 0.1667, 0.1667, 0.4309], ["Ga", 0.3333, 0.5, 0.4309], ["Ga", 0.5, 0.8333, 0.4309], ["Ga", 0.5, 0.3333, 0.4309], ["Ga", 0.6667, 0.6667, 0.4309], ["Ga", 0.8333, 1.0, 0.4309], ["Ga", 0.6667, 0.1667, 0.4309], ["Ga", 0.8333, 0.5, 0.4309], ["Ga", 0.0, 0.8333, 0.4309], ["Ga", 1.0, 0.3333, 0.4309], ["N", 0.0, 0.5, 0.4173], ["N", 0.1667, 0.8333, 0.4173], ["N", 0.0, 0.0, 0.4173], ["N", 0.1667, 0.3333, 0.4173], ["N", 0.3333, 0.6667, 0.4173], ["N", 0.3333, 0.1667, 0.4173], ["N", 0.5, 0.5, 0.4173], ["N", 0.6667, 0.8333, 0.4173], ["N", 0.5, 0.0, 0.4173], ["N", 0.6667, 0.3333, 0.4173], ["N", 0.8333, 0.6667, 0.4173], ["N", 0.8333, 0.1667, 0.4173], ["Ga", 0.0, 0.5, 0.3757], ["Ga", 0.1667, 0.8333, 0.3757], ["Ga", 0.0, 0.0, 0.3757], ["Ga", 0.1667, 0.3333, 0.3757], ["Ga", 0.3333, 0.6667, 0.3757], ["Ga", 0.3333, 0.1667, 0.3757], ["Ga", 0.5, 0.5, 0.3757], ["Ga", 0.6667, 0.8333, 0.3757], ["Ga", 0.5, 0.0, 0.3757], ["Ga", 0.6667, 0.3333, 0.3757], ["Ga", 0.8333, 0.6667, 0.3757], ["Ga", 0.8333, 0.1667, 0.3757], ["N", 0.1667, 0.6667, 0.3621], ["N", 0.3333, 1.0, 0.3621], ["N", 0.1667, 0.1667, 0.3621], ["N", 0.3333, 0.5, 0.3621], ["N", 0.5, 0.8333, 0.3621], ["N", 0.5, 0.3333, 0.3621], ["N", 0.6667, 0.6667, 0.3621], ["N", 0.8333, 1.0, 0.3621], ["N", 0.6667, 0.1667, 0.3621], ["N", 0.8333, 0.5, 0.3621], ["N", 0.0, 0.8333, 0.3621], ["N", 1.0, 0.3333, 0.3621], ["H", 0.3333, 1.0, 0.3404], ["H", 0.1667, 0.1667, 0.3404], ["H", 0.3333, 0.5, 0.3404], ["H", 0.5, 0.8333, 0.3404], ["H", 0.6667, 0.6667, 0.3404], ["H", 0.6667, 0.1667, 0.3404], ["H", 0.8333, 0.5, 0.3404], ["H", 0.0, 0.8333, 0.3404], ["H", 1.0, 0.3333, 0.3404], ["Ga", 0.9954, 0.4978, 0.0055], ["Ga", 0.1644, 0.8349, 0.9972], ["Ga", 0.0005, 0.9998, 0.9982], ["Ga", 0.1686, 0.338, 0.9989], ["Ga", 0.3337, 0.6644, 0.0063], ["Ga", 0.3346, 0.1682, 0.9982], ["Ga", 0.5049, 0.4986, 0.996], ["Ga", 0.6685, 0.8334, 0.0057], ["Ga", 0.4989, 0.0065, 0.9987], ["Ga", 0.6708, 0.3342, 0.9999], ["Ga", 0.8391, 0.6727, 0.0004], ["Ga", 0.826, 0.1624, 0.9979], ["N", 0.1664, 0.6659, 0.0133], ["N", 0.3297, 0.9988, 0.0131], ["N", 0.1659, 0.1691, 0.0128], ["N", 0.3394, 0.5012, 0.0134], ["N", 0.5, 0.8354, 0.0129], ["N", 0.5023, 0.3338, 0.0129], ["N", 0.6672, 0.6665, 0.0137], ["N", 0.8345, 0.0008, 0.0137], ["N", 0.6659, 0.1661, 0.0143], ["N", 0.8345, 0.5041, 0.0151], ["N", 0.0041, 0.8383, 0.014], ["N", 0.9963, 0.3306, 0.0128], ["Ga", 0.1659, 0.6683, 0.056], ["Ga", 0.3324, 0.0006, 0.0542], ["Ga", 0.1669, 0.1662, 0.0541], ["Ga", 0.3347, 0.4978, 0.0552], ["Ga", 0.5007, 0.8359, 0.0561], ["Ga", 0.4998, 0.3327, 0.0541], ["Ga", 0.6663, 0.6646, 0.0553], ["Ga", 0.8359, 0.0019, 0.0553], ["Ga", 0.6667, 0.167, 0.0549], ["Ga", 0.8316, 0.5001, 0.0561], ["Ga", 0.0011, 0.8349, 0.0547], ["Ga", 0.9993, 0.3311, 0.055], ["N", 0.0, 0.5, 0.0688], ["N", 0.1667, 0.8333, 0.0688], ["N", 0.0, 0.0, 0.0688], ["N", 0.1667, 0.3333, 0.0688], ["N", 0.3333, 0.6667, 0.0688], ["N", 0.3333, 0.1667, 0.0688], ["N", 0.5, 0.5, 0.0688], ["N", 0.6667, 0.8333, 0.0688], ["N", 0.5, 0.0, 0.0688], ["N", 0.6667, 0.3333, 0.0688], ["N", 0.8333, 0.6667, 0.0688], ["N", 0.8333, 0.1667, 0.0688], ["Ga", 0.0, 0.5, 0.1104], ["Ga", 0.1667, 0.8333, 0.1104], ["Ga", 0.0, 0.0, 0.1104], ["Ga", 0.1667, 0.3333, 0.1104], ["Ga", 0.3333, 0.6667, 0.1104], ["Ga", 0.3333, 0.1667, 0.1104], ["Ga", 0.5, 0.5, 0.1104], ["Ga", 0.6667, 0.8333, 0.1104], ["Ga", 0.5, 0.0, 0.1104], ["Ga", 0.6667, 0.3333, 0.1104], ["Ga", 0.8333, 0.6667, 0.1104], ["Ga", 0.8333, 0.1667, 0.1104], ["N", 0.1667, 0.6667, 0.1241], ["N", 0.3333, 1.0, 0.1241], ["N", 0.1667, 0.1667, 0.1241], ["N", 0.3333, 0.5, 0.1241], ["N", 0.5, 0.8333, 0.1241], ["N", 0.5, 0.3333, 0.1241], ["N", 0.6667, 0.6667, 0.1241], ["N", 0.8333, 1.0, 0.1241], ["N", 0.6667, 0.1667, 0.1241], ["N", 0.8333, 0.5, 0.1241], ["N", 0.0, 0.8333, 0.1241], ["N", 1.0, 0.3333, 0.1241], ["Ga", 0.1667, 0.6667, 0.1657], ["Ga", 0.3333, 1.0, 0.1657], ["Ga", 0.1667, 0.1667, 0.1657], ["Ga", 0.3333, 0.5, 0.1657], ["Ga", 0.5, 0.8333, 0.1657], ["Ga", 0.5, 0.3333, 0.1657], ["Ga", 0.6667, 0.6667, 0.1657], ["Ga", 0.8333, 1.0, 0.1657], ["Ga", 0.6667, 0.1667, 0.1657], ["Ga", 0.8333, 0.5, 0.1657], ["Ga", 0.0, 0.8333, 0.1657], ["Ga", 1.0, 0.3333, 0.1657], ["N", 0.0, 0.5, 0.1793], ["N", 0.1667, 0.8333, 0.1793], ["N", 0.0, 0.0, 0.1793], ["N", 0.1667, 0.3333, 0.1793], ["N", 0.3333, 0.6667, 0.1793], ["N", 0.3333, 0.1667, 0.1793], ["N", 0.5, 0.5, 0.1793], ["N", 0.6667, 0.8333, 0.1793], ["N", 0.5, 0.0, 0.1793], ["N", 0.6667, 0.3333, 0.1793], ["N", 0.8333, 0.6667, 0.1793], ["N", 0.8333, 0.1667, 0.1793], ["Ga", 0.0, 0.5, 0.2209], ["Ga", 0.1667, 0.8333, 0.2209], ["Ga", 0.0, 0.0, 0.2209], ["Ga", 0.1667, 0.3333, 0.2209], ["Ga", 0.3333, 0.6667, 0.2209], ["Ga", 0.3333, 0.1667, 0.2209], ["Ga", 0.5, 0.5, 0.2209], ["Ga", 0.6667, 0.8333, 0.2209], ["Ga", 0.5, 0.0, 0.2209], ["Ga", 0.6667, 0.3333, 0.2209], ["Ga", 0.8333, 0.6667, 0.2209], ["Ga", 0.8333, 0.1667, 0.2209], ["N", 0.1667, 0.6667, 0.2345], ["N", 0.3333, 1.0, 0.2345], ["N", 0.1667, 0.1667, 0.2345], ["N", 0.3333, 0.5, 0.2345], ["N", 0.5, 0.8333, 0.2345], ["N", 0.5, 0.3333, 0.2345], ["N", 0.6667, 0.6667, 0.2345], ["N", 0.8333, 1.0, 0.2345], ["N", 0.6667, 0.1667, 0.2345], ["N", 0.8333, 0.5, 0.2345], ["N", 0.0, 0.8333, 0.2345], ["N", 1.0, 0.3333, 0.2345], ["H", 0.3333, 1.0, 0.2562], ["H", 0.1667, 0.1667, 0.2562], ["H", 0.3333, 0.5, 0.2562], ["H", 0.5, 0.8333, 0.2562], ["H", 0.6667, 0.6667, 0.2562], ["H", 0.6667, 0.1667, 0.2562], ["H", 0.8333, 0.5, 0.2562], ["H", 0.0, 0.8333, 0.2562], ["H", 1.0, 0.3333, 0.2562], ["O", 0.6616, 0.8471, 0.9169], ["O", 0.5421, 0.585, 0.8745], ["O", 0.511, 0.8403, 0.6801], ["Sc", 0.208, 0.397, 0.7724], ["Ba", 0.867, 0.28, 0.779], ["Sc", 0.1097, 0.0672, 0.8854], ["O", 0.3158, 0.3578, 0.7377], ["O", 0.1341, 0.4624, 0.7355], ["Sc", 0.8388, 0.8313, 0.6599], ["O", 0.0187, 0.5122, 0.6363], ["O", 0.6056, 0.3366, 0.9135], ["O", 0.0845, 0.4302, 0.8739], ["Sc", 0.1764, 0.1435, 0.8227], ["Sc", 0.213, 0.9183, 0.7688], ["O", 0.5135, 0.0042, 0.8553], ["O", 0.4221, 0.0695, 0.753], ["O", 0.4959, 0.0025, 0.6354], ["Sc", 0.9937, 0.9958, 0.7671], ["Sc", 0.5841, 0.6783, 0.7712], ["O", 0.2776, 0.2471, 0.9054], ["O", 0.2516, 0.3381, 0.8083], ["O", 0.0183, 0.1736, 0.912], ["O", 0.6571, 0.8694, 0.8591], ["O", 0.1759, 0.8219, 0.6366], ["Sc", 0.3277, 0.3257, 0.6591], ["O", 0.4794, 0.0625, 0.9106], ["O", 0.1884, 0.9674, 0.9133], ["Ba", 0.6414, 0.4346, 0.8596], ["Ba", 0.4673, 0.3007, 0.7813], ["Sc", 0.8302, 0.3335, 0.6941], ["O", 0.8362, 0.665, 0.6359], ["O", 0.3324, 0.4922, 0.6824], ["O", 0.1583, 0.173, 0.685], ["Sc", 0.6977, 0.5097, 0.9394], ["O", 0.1509, 0.804, 0.9595], ["O", 0.7917, 0.1237, 0.9607], ["Sc", 0.5581, 0.928, 0.8919], ["Sc", 0.1617, 0.4977, 0.6613], ["Sc", 0.6667, 0.0047, 0.6573], ["O", 0.7376, 0.2914, 0.7308], ["O", 0.7181, 0.3522, 0.9627], ["O", 0.9916, 0.9996, 0.9591], ["Sc", 0.9848, 0.817, 0.9317], ["Sc", 0.1292, 0.2924, 0.7178], ["Ba", 0.3243, 0.5315, 0.9056], ["O", 0.3896, 0.194, 0.8335], ["O", 0.0303, 0.1917, 0.7535], ["O", 0.6154, 0.5304, 0.7473], ["O", 0.8534, 0.677, 0.9628], ["Sc", 0.6708, 0.0234, 0.8312], ["O", 0.4978, 0.5008, 0.636], ["O", 0.3217, 0.1742, 0.9598], ["O", 0.8329, 0.1512, 0.6347], ["Sc", 0.9431, 0.2345, 0.8765], ["Sc", 0.4962, 0.1721, 0.6577], ["O", 0.7816, 0.8457, 0.7493], ["O", 0.8426, 0.2003, 0.8393], ["Sc", 0.1683, 0.4215, 0.837], ["O", 0.5826, 0.5796, 0.8057], ["O", 0.9928, 0.822, 0.6822], ["O", 0.3638, 0.5929, 0.7708], ["O", 0.3418, 0.1796, 0.6353], ["Sc", 0.5478, 0.682, 0.8368], ["Sc", 0.3025, 0.6477, 0.7315], ["O", 0.8388, 0.5125, 0.6836], ["Sc", 0.5518, 0.1125, 0.7209], ["Sc", 0.9578, 0.8345, 0.8238], ["Sc", 0.9899, 0.1558, 0.6584], ["Sc", 0.673, 0.4982, 0.6601], ["O", 0.5356, 0.511, 0.9586], ["O", 0.3383, 0.6146, 0.8371], ["O", 0.9266, 0.9181, 0.9026], ["O", 0.3601, 0.0138, 0.687], ["O", 0.3696, 0.7825, 0.9091], ["Sc", 0.4884, 0.4912, 0.716], ["Sc", 0.0094, 0.6679, 0.6602], ["Sc", 0.4995, 0.6673, 0.6602], ["O", 0.4987, 0.3451, 0.6829], ["O", 0.6506, 0.3367, 0.6352], ["O", 0.491, 0.0128, 0.9609], ["Sc", 0.3345, 0.8385, 0.6625], ["O", 0.9553, 0.0003, 0.8083], ["O", 0.3174, 0.8887, 0.8054], ["O", 0.0957, 0.2014, 0.856], ["O", 0.5046, 0.683, 0.726], ["O", 0.1036, 0.9433, 0.7342], ["O", 0.6303, 0.1153, 0.7972], ["O", 0.5438, 0.8215, 0.7994], ["O", 0.6077, 0.9833, 0.7372], ["Sc", 0.1654, 0.9947, 0.6959], ["O", 0.1182, 0.4855, 0.8002], ["O", 0.817, 0.9864, 0.6825], ["O", 0.2864, 0.7775, 0.7568], ["O", 0.3347, 0.6645, 0.6369], ["O", 0.136, 0.9637, 0.8483], ["Sc", 0.6599, 0.1779, 0.9356], ["O", 0.8132, 0.6475, 0.9094], ["Sc", 0.7376, 0.7594, 0.8864], ["Sc", 0.3193, 0.8976, 0.9313], ["Sc", 0.4997, 0.9566, 0.7753], ["Sc", 0.1559, 0.197, 0.9421], ["O", 0.9807, 0.9942, 0.6355], ["Sc", 0.2995, 0.686, 0.8002], ["Sc", 0.6738, 0.8689, 0.7173], ["O", 0.2023, 0.0827, 0.7834], ["O", 0.1618, 0.3285, 0.6362], ["O", 0.1798, 0.3641, 0.9611], ["O", 0.6634, 0.8275, 0.6354], ["O", 0.7518, 0.1223, 0.9042], ["O", 0.6631, 0.6627, 0.6822], ["Ba", 0.8775, 0.6703, 0.7345], ["Sc", 0.3467, 0.0043, 0.8406], ["O", 0.0049, 0.798, 0.7838], ["Sc", 0.8343, 0.0191, 0.9286], ["Sc", 0.407, 0.1937, 0.9202], ["O", 0.1784, 0.6679, 0.6837], ["O", 0.8004, 0.7165, 0.8479], ["O", 0.6552, 0.1605, 0.6806], ["O", 0.0076, 0.3198, 0.6848]]}, "definitions": "The barrier for holes is the channel's valence edge less the insulator's, and that for electrons is the insulator's conduction edge less the channel's. By our own rule, the glass's valence edge passes over one filled level for every 20 anions, which in oxides usually puts it 0.2 to 0.7 eV under the highest, and with nitrogen can put it further. Its conduction edge passes over up to as many empty levels that are spread over fewer than ten atoms.", "run_times": ["r²SCAN and HSE06 on the channel's crystal (4 atoms): 11 s on 16 vCPUs (Intel Xeon).", "melt, quench and vibrations of the glass with PET-MAD, 6 runs (103 atoms): 1,893 to 2,039 s each on 4 vCPUs (AMD EPYC).", "r²SCAN relaxation of the glass in the DFT code, 6 runs (103 atoms): 103 to 408 s each on 16 vCPUs (AMD EPYC).", "levels of the glass in the DFT code, once with HSE06 and twice with dielectric-dependent PBE0, 6 runs (103 atoms): 281 to 485 s each on 16 vCPUs (AMD EPYC).", "melt and quench of the insulator on the channel with PET-MAD, 10 runs (287 atoms): 832 to 2,219 s each on 16 vCPUs (AMD EPYC, Intel Xeon).", "r²SCAN relaxation of the stack in the DFT code, 10 runs (377 atoms): 445 to 1,213 s each on 16 vCPUs (AMD EPYC, Intel Xeon)."]}